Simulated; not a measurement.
{"formula": "MgSiN2", "space_group": "I-42d", "property": "second-order optical susceptibility", "method": {"name": "r²SCAN perturbation theory to third order, for the electrons at low frequency with the ions held", "program": "The DFT code for the response for the crystal's structure, with our own scripts for the figures over directions", "known_error": "In our tests on 17 crystals with gaps over 1.5 eV in r²SCAN, a main entry was typically 15% from the one measured with infrared light and at worst 3 times it, in NaNO₂, and small entries were far rougher."}, "notes": ["The response has local fields but no excitons, and keeps r²SCAN's own gap, which is about 4.1 eV on its k-mesh, though a mesh can miss the band edges.", "d is half of χ⁽²⁾, in Voigt's notation with x, y and z along a, b and c. Symmetry, and Kleinman's at low frequency, gives the entries that aren't listed, and all change sign in the inverted crystal.", "A powder's d is Kurtz and Perry's root mean square over orientations, which ignores phase matching. The largest d is a size, without its sign.", "Miller's ratio is the powder's d over the cube of the mean linear susceptibility.", "The remaining notes are on the crystal's structure and ground state.", "The gap in r²SCAN is typically 20 to 30% too narrow, by our tests."], "structure": {"cell": {"a": 4.592, "c": 8.012}, "sites": [["Mg", "4a", 0, 0, 0], ["Si", "4b", 0, 0, 0.5], ["N", "8d", 0.3126, 0.25, 0.125]], "relaxed_in": "r²SCAN", "starting_structure": "a calculated one from the Materials Project"}, "values": {"powder_d_pm_per_V": 0.52, "largest_d_with_pump_and_harmonic_polarised_alike_pm_per_V": 0.71, "light_polarised_for_that_d": "at θ = 55° from z and φ = 45° from x", "d_pm_per_V": {"d14": 0.62}, "refractive_indices_for_light_polarised": {"across c": 2.02, "along c": 2.085}, "miller_ratio_pm_per_V": 0.016}, "ground_state": {"method": "r²SCAN", "program": "dft", "energy_above_hull_meV_per_atom": 33, "magnetic_order": "none"}, "notes_on_the_results": {"notes": ["The structure was relaxed with older ones.", "The remaining notes are on the crystal's structure and ground state.", "The crystal lies 33 meV per atom above another structure of this formula, one from the Materials Project in space group Pna2_1."]}, "run_times": {"this_property": ["r²SCAN DFPT Raman tensors and χ⁽²⁾ with their ground state (8 atoms, 4×4×4 k-mesh, further k-points of its own for the field's response): 24 s on 16 vCPUs (Intel Xeon)."]}}